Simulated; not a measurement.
{"material": "amorphous SiO₂/largely crystalline HfO₂ with an oxide layer of 50% Ca and 50% La, at 3.6×10¹⁴ cations/cm²", "family": "thinner and thicker dipole layers between amorphous silica and largely crystalline hafnia", "design": {"dopant": "Ca", "codopant": "La", "share": 50, "cations": 4}, "added_cations_1e14_per_cm2": {"Ca": 1.81, "La": 1.81}, "method": "Learned potentials made this structure. NEP89 quenched the two films, and PET-MAD relaxed them, and then, with every mass set to 25 u, melted the middle of the stack at 5000 K, held it at 3200 K for 4.5 ps, cooled it to 1400 K in 9 ps and then to 100 K, and relaxed it. r²SCAN at 500 eV (PAW, Γ point, dipole correction) then relaxed it for up to 12 steps, towards 0.12 eV/Å. Atoms tagged 0 stayed where the potentials put them, and those tagged 2 moved as one body. The undoped stacks' and crystalline oxides' values were calculated beforehand in the DFT code, with the same PAW files. A threshold shift is the vacuum step of a blank, which is the same stack with a layer of HfO₂, less this stack's. The blank's layer has as many cations as this one. What HSE06 adds to the blank is taken from a blank with eight. No cell was tested for whether bonds still join the silica to the hafnia.", "check_against_measurements": "At this dose the method failed its check. With La, Al and Y, mean shifts from the blank were 0.165 V off, where predicting no shift gives 0.166, though the three came out in the measured order. From the stack with no layer, which wasn't the check's zero, they were 0.05 V off. The measured values were interpolated or scaled from other doses, and the other elements and quantities are unchecked at this one. No measured shift was compared for Ca. Measured with La alone, in other stacks: −55 mV for each 10¹⁴/cm² (Suarez-Segovia et al., IEEE Electron Device Letters), and −0.35 V from a cap of unknown dose (Sato et al., VLSI Symposium 2008).", "limits": "There is no silicon channel, gate metal or fixed charge, and the layer was put at the interface by hand. The potentials have no explicit long-range electrostatics. PET-MAD's energies favour large dipoles more than r²SCAN's do, so it probably exaggerates differences between layers. The slab's free faces can set its gap. The melt's height is fixed by an assumed volume for each oxide, which the added thickness mostly repeats.", "note": "This is one small glass. Its step scatters from glass to glass by 0.6 to 1.2 V, depending on the layer, so only the mean of many is a prediction. A state's shares are as the DFT code divides it among the atoms, and another division would give other shares.", "zero_of_the_shifts": "The blank only adds HfO₂ to HfO₂, which should shift nothing, yet its vacuum step lies 0.21 ± 0.05 V from that of the stack with no layer, for an unknown cause. So the zero of these shifts is unsure by about that much, and those from the blank were mostly more negative than the measured ones.", "threshold_shift_of_all_cells_V": {"mean": -0.35, "standard_error": 0.078, "cells": 127, "mean_from_the_stack_with_no_layer": -0.136}, "r2SCAN": {"vacuum_step_hafnia_less_silica_eV": -0.541, "slab_gap_eV": 4.006, "highest_filled_state_shares": {"O": 0.95, "Si": 0.01, "Hf": 0.03, "La": 0.0, "Ca": 0.0}, "lowest_empty_state_shares": {"O": 0.12, "Si": 0.01, "Hf": 0.03, "La": 0.84, "Ca": 0.0}, "threshold_shift_V": -1.246, "largest_force_left_eV_per_angstrom": 0.351, "dopants": {"Ca": {"effective_coordination_number": 5.21, "oxygen_bond_angstrom": 2.401, "share_of_its_oxygens_on_Si": 0.82, "share_of_its_oxygens_on_Hf": 0.45}, "La": {"effective_coordination_number": 4.9, "oxygen_bond_angstrom": 2.422, "share_of_its_oxygens_on_Si": 0.73, "share_of_its_oxygens_on_Hf": 0.73}}, "Si_O_Si_bridges": 40, "oxygens_on_one_Si": 16, "O_O_bonds": 0}, "structure_from_the_learned_potentials": {"cell_angstrom": [10.5, 10.5, 28.0], "elements": "O O O O O Si Si O Si Si Si Si O O O O O O Si O O O Si O Si Si O Si Si O O O O O O Si O O O O Si O O O O Si Si Si O O O Si Si Si O O O O O O O Si O O O Si O O Si Si O O Hf O O O Hf Hf O O O O Hf O O Hf O O Hf O Hf O O O Hf O O O O O Hf Hf O O O O O O O Hf O O O O O O O Hf Hf Hf Hf O O O O O Hf O O Hf Hf O O Hf Hf O O Hf Hf O Hf Hf O O O La O O O O Ca Ca La", "tags": "000111011101001011000011101100111010001100010100101011000010011110001111122112112121112111222211122221122222211211121122211122222212112112111221111111111", "positions_angstrom": [[0.65, 7.372, 8.788], [7.923, 1.244, 9.017], [8.606, 9.774, 6.004], [8.718, 9.446, 16.883], [1.411, 1.292, 11.551], [7.036, 7.371, 10.007], [7.054, 9.508, 6.447], [4.158, 9.142, 12.04], [8.413, 2.734, 9.361], [4.317, 7.806, 11.113], [3.577, 5.791, 7.379], [4.223, 2.523, 13.41], [9.646, 9.429, 8.312], [1.666, 3.479, 5.452], [8.012, 8.66, 10.237], [0.365, 2.667, 7.55], [7.197, 6.297, 11.208], [10.386, 8.231, 10.972], [6.63, 6.561, 7.182], [2.725, 1.775, 7.074], [2.504, 6.864, 6.78], [7.392, 6.573, 8.627], [10.146, 9.22, 16.062], [10.417, 7.772, 15.4], [6.301, 6.577, 12.555], [6.426, 0.661, 8.755], [6.683, 5.527, 13.741], [6.043, 4.654, 14.998], [10.016, 9.482, 6.744], [9.395, 3.806, 5.68], [9.949, 2.523, 9.943], [5.533, 8.001, 10.027], [5.689, 0.832, 10.197], [0.58, 0.2, 6.561], [4.927, 2.534, 11.886], [1.262, 1.297, 7.564], [8.175, 3.65, 7.993], [7.003, 2.709, 5.753], [7.302, 3.049, 10.572], [1.127, 5.958, 10.973], [0.353, 3.848, 6.404], [1.536, 0.612, 8.992], [5.041, 6.431, 7.471], [2.668, 3.091, 13.432], [3.737, 4.37, 6.633], [0.392, 7.052, 12.022], [5.783, 1.675, 6.062], [3.136, 2.977, 6.068], [6.599, 8.104, 12.999], [4.432, 2.27, 5.335], [10.062, 10.281, 14.809], [7.929, 3.869, 6.406], [1.916, 6.555, 9.705], [0.413, 1.206, 10.329], [6.676, 9.743, 8.02], [6.801, 7.912, 6.277], [5.627, 1.62, 7.697], [6.175, 0.134, 5.621], [2.967, 7.686, 10.214], [0.434, 5.36, 7.02], [0.163, 8.031, 6.327], [9.543, 9.122, 9.919], [9.773, 0.076, 10.619], [4.753, 6.496, 11.98], [4.026, 0.933, 13.678], [0.928, 6.899, 7.233], [2.892, 5.455, 8.811], [7.207, 5.324, 6.295], [6.374, 1.92, 11.346], [1.913, 3.917, 14.671], [9.624, 6.496, 12.835], [3.01, 3.769, 15.825], [0.102, 2.736, 17.205], [1.582, 0.234, 20.652], [10.327, 8.339, 22.662], [6.815, 6.737, 18.968], [4.537, 9.225, 14.13], [3.33, 1.65, 21.135], [1.485, 7.728, 12.975], [8.65, 1.867, 17.119], [6.831, 0.28, 22.607], [10.324, 6.711, 19.023], [10.328, 6.899, 21.138], [5.073, 7.874, 17.297], [7.148, 1.045, 12.433], [8.577, 5.777, 18.43], [5.078, 8.013, 20.848], [3.295, 6.423, 19.014], [1.743, 0.081, 18.501], [5.151, 3.465, 14.309], [5.079, 9.487, 22.237], [8.59, 5.485, 20.652], [3.329, 0.281, 22.608], [8.576, 8.011, 20.85], [3.428, 2.76, 17.453], [3.342, 1.462, 19.067], [10.023, 4.688, 17.302], [6.825, 8.339, 22.665], [5.078, 2.765, 20.845], [6.83, 5.53, 22.607], [5.079, 4.236, 22.235], [1.482, 5.731, 18.359], [1.406, 5.386, 14.311], [10.332, 5.53, 22.612], [3.329, 5.532, 22.61], [3.33, 8.341, 22.663], [8.59, 0.233, 20.652], [1.581, 5.484, 20.653], [10.331, 0.279, 22.61], [6.87, 8.315, 16.756], [0.552, 3.075, 15.169], [8.579, 2.762, 20.85], [1.982, 6.52, 16.687], [6.801, 9.577, 18.378], [6.357, 9.445, 15.15], [1.578, 8.012, 20.851], [5.399, 5.568, 16.129], [2.151, 7.39, 14.877], [3.327, 6.901, 21.137], [6.826, 6.9, 21.138], [1.579, 9.486, 22.238], [7.595, 4.112, 18.543], [5.041, 1.416, 17.072], [1.703, 3.706, 18.209], [5.084, 0.238, 20.652], [10.331, 3.089, 22.659], [8.579, 9.485, 22.237], [6.827, 3.091, 22.661], [1.582, 2.762, 20.848], [1.581, 4.235, 22.237], [8.488, 0.351, 18.458], [3.331, 3.09, 22.662], [1.763, 1.421, 16.913], [5.056, 6.048, 18.144], [6.828, 1.652, 21.136], [8.092, 6.687, 16.629], [4.088, 7.375, 14.411], [8.582, 4.236, 22.237], [4.986, 0.0, 18.565], [6.858, 1.475, 19.006], [6.72, 2.868, 17.407], [10.33, 1.649, 21.135], [5.08, 5.486, 20.651], [4.956, 3.907, 18.025], [0.639, 9.48, 17.313], [8.173, 9.725, 13.287], [7.288, 3.83, 15.66], [10.382, 1.306, 18.921], [3.342, 9.472, 18.506], [2.703, 9.417, 14.958], [3.446, 0.578, 11.108], [1.611, 0.809, 14.405], [9.455, 5.604, 14.91]]}, "structure_after_r2SCAN": {"cell_angstrom": [10.5, 10.5, 28.0], "elements": "O O O O O Si Si O Si Si Si Si O O O O O O Si O O O Si O Si Si O Si Si O O O O O O Si O O O O Si O O O O Si Si Si O O O Si Si Si O O O O O O O Si O O O Si O O Si Si O O Hf O O O Hf Hf O O O O Hf O O Hf O O Hf O Hf O O O Hf O O O O O Hf Hf O O O O O O O Hf O O O O O O O Hf Hf Hf Hf O O O O O Hf O O Hf Hf O O Hf Hf O O Hf Hf O Hf Hf O O O La O O O O Ca Ca La", "tags": "000111011101001011000011101100111010001100010100101011000010011110001111122112112121112111222211122221122222211211121122211122222212112112111221111111111", "positions_angstrom": [[0.65, 7.372, 8.788], [7.923, 1.244, 9.017], [8.606, 9.774, 6.004], [8.899, 9.727, 16.848], [1.407, 1.364, 11.549], [7.025, 7.45, 9.963], [7.054, 9.508, 6.447], [4.155, 9.255, 11.914], [8.422, 2.74, 9.347], [4.304, 7.909, 11.017], [3.577, 5.791, 7.379], [4.278, 2.672, 13.184], [9.646, 9.429, 8.312], [1.666, 3.479, 5.452], [7.961, 8.76, 10.168], [0.365, 2.667, 7.55], [7.193, 6.449, 11.215], [10.349, 8.25, 10.871], [6.63, 6.561, 7.182], [2.725, 1.775, 7.074], [2.504, 6.864, 6.78], [7.392, 6.573, 8.627], [10.304, 9.495, 15.988], [10.518, 8.069, 15.271], [6.278, 6.798, 12.526], [6.426, 0.661, 8.755], [6.69, 5.789, 13.723], [6.316, 4.583, 14.741], [10.016, 9.482, 6.744], [9.395, 3.806, 5.68], [9.955, 2.551, 9.926], [5.515, 8.057, 9.922], [5.698, 0.846, 10.183], [0.58, 0.2, 6.561], [4.883, 2.68, 11.634], [1.262, 1.297, 7.564], [8.175, 3.65, 7.993], [7.003, 2.709, 5.753], [7.31, 3.109, 10.514], [1.169, 6.016, 10.98], [0.353, 3.848, 6.404], [1.536, 0.612, 8.992], [5.041, 6.431, 7.471], [2.763, 3.314, 13.252], [3.737, 4.37, 6.633], [0.409, 7.158, 11.957], [5.783, 1.675, 6.062], [3.136, 2.977, 6.068], [6.554, 8.338, 12.937], [4.432, 2.27, 5.335], [10.168, 10.58, 14.753], [7.929, 3.869, 6.406], [1.926, 6.578, 9.685], [0.412, 1.242, 10.328], [6.676, 9.743, 8.02], [6.801, 7.912, 6.277], [5.627, 1.62, 7.697], [6.175, 0.134, 5.621], [2.967, 7.747, 10.111], [0.434, 5.36, 7.02], [0.163, 8.031, 6.327], [9.497, 9.187, 9.912], [9.772, 0.126, 10.62], [4.746, 6.633, 11.927], [4.056, 1.094, 13.456], [0.928, 6.899, 7.233], [2.892, 5.455, 8.811], [7.207, 5.324, 6.295], [6.348, 2.009, 11.264], [2.039, 4.204, 14.466], [9.651, 6.598, 12.765], [3.188, 4.149, 15.567], [0.262, 3.036, 17.05], [1.83, 0.684, 20.488], [10.575, 8.789, 22.498], [7.119, 7.337, 18.832], [4.633, 9.378, 14.002], [3.578, 2.1, 20.972], [1.497, 7.962, 12.812], [8.773, 2.253, 17.006], [7.079, 0.73, 22.443], [10.582, 7.086, 18.851], [10.576, 7.349, 20.975], [5.341, 7.54, 16.892], [7.074, 1.206, 12.429], [8.807, 6.181, 18.289], [5.326, 8.463, 20.684], [3.582, 6.816, 18.87], [2.003, 0.416, 18.305], [5.375, 3.494, 14.003], [5.327, 9.936, 22.073], [8.838, 5.935, 20.489], [3.577, 0.731, 22.444], [8.824, 8.461, 20.687], [3.565, 3.182, 17.232], [3.511, 1.873, 18.893], [9.959, 4.873, 17.223], [7.073, 8.789, 22.501], [5.327, 3.214, 20.681], [7.078, 5.979, 22.444], [5.327, 4.686, 22.072], [1.787, 6.119, 18.264], [1.506, 5.651, 14.082], [10.58, 5.98, 22.448], [3.577, 5.981, 22.446], [3.578, 8.791, 22.499], [8.838, 0.683, 20.489], [1.829, 5.933, 20.489], [10.579, 0.729, 22.446], [6.972, 8.527, 16.809], [0.692, 3.386, 15.026], [8.827, 3.212, 20.686], [2.034, 6.77, 16.506], [6.86, 10.021, 18.2], [6.413, 9.652, 15.15], [1.826, 8.462, 20.688], [5.742, 4.93, 16.204], [2.195, 7.645, 14.7], [3.576, 7.351, 20.974], [7.075, 7.35, 20.975], [1.827, 9.936, 22.074], [7.332, 4.81, 18.38], [5.273, 1.963, 16.839], [1.82, 4.101, 17.975], [5.332, 0.687, 20.488], [10.579, 3.539, 22.496], [8.828, 9.935, 22.074], [7.075, 3.54, 22.497], [1.83, 3.212, 20.684], [1.83, 4.685, 22.073], [8.638, 0.736, 18.303], [3.579, 3.54, 22.498], [1.971, 1.75, 16.742], [5.422, 6.098, 18.267], [7.076, 2.102, 20.973], [8.278, 6.988, 16.49], [4.146, 7.554, 14.298], [8.83, 4.685, 22.073], [5.198, 0.623, 18.4], [7.049, 1.954, 18.844], [6.863, 3.346, 17.171], [10.578, 2.098, 20.972], [5.328, 5.936, 20.487], [4.841, 4.174, 18.299], [0.876, 9.781, 17.166], [8.154, 10.021, 13.466], [7.707, 3.883, 15.231], [10.584, 1.651, 18.724], [3.692, 9.932, 18.124], [2.783, 9.639, 14.759], [3.438, 0.663, 11.0], [1.691, 1.028, 14.195], [9.569, 5.759, 14.827]]}, "run_times": ["melt and quench of 2 cells with the learned potential PET-MAD, 64 runs (153 atoms): 2,078 to 5,791 s each on 4 vCPUs (AMD EPYC, Intel Xeon).", "r²SCAN relaxation, 127 runs (153 atoms): 92 to 796 s each on 16 vCPUs (AMD EPYC, Intel Xeon).", "HSE06 single point, 4 runs (153 atoms): 467 to 1,190 s each on 16 vCPUs (AMD EPYC, Intel Xeon)."]}